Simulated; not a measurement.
{"formula": "Ag4ZnGa3", "space_group": "Immm", "property": "optical response and colour of a metal", "method": {"name": "r²SCAN", "program": "dft", "known_error": "In our tests on 21 metals, its reflectance near 633 nm missed the measured one by 4 percentage points in the median, but by 19 to 28 in copper, TiN and AuAl₂, and in an earlier test by 38 in VN."}, "notes": ["The spectrum is that of independent particles, without local fields or spin–orbit coupling. The free electrons' damping isn't calculated, but taken as 0.1 eV. The transitions between bands are smeared by 0.1 eV, and their lifetimes, which would smooth peaks and dips, are left out.", "A reflectance is a flat surface's at normal incidence, and the colour is that of its mirror reflection in daylight. They and ε are means over polarisations. The film is free-standing and has that mean ε, and the sunlight is AM1.5G. The sphere is far smaller than the wavelength, and a value for a range is a mean over photon energy.", "r²SCAN puts the filled d bands of Ag too high, so any transitions from them begin too low, in a true metal by some tenths of an eV.", "The lowest plasmon is taken as the first energy at which ε₁ rises through zero with an ε₂ under 2, or under 5 if that zero is sharp. The strongest peak of energy loss can lie far higher. Over 8 eV ε₁ often grazes zero, so the plasmon can be many eV wide, and another zero could have counted. Its energy hasn't been tested against measurement."], "structure": {"cell": {"a": 2.909, "b": 5.091, "c": 18.326}, "sites": [["Ag", "4i", 0, 0, 0.1219], ["Ag", "4i", 0, 0, 0.3739], ["Zn", "2b", 0, 0.5, 0.5], ["Ga", "2d", 0.5, 0, 0.5], ["Ga", "4j", 0.5, 0, 0.2475]], "relaxed_in": "r²SCAN", "starting_structure": "a calculated one from the Alexandria database"}, "values": {"unscreened_plasma_energy_of_free_electrons_eV": 7.41, "least_unscreened_plasma_energy_over_polarisations_eV": 6.9, "polarisation_of_plasmon_and_onset": "along a", "lowest_plasmon_eV": 11.67, "interband_onset_eV": null, "reflectance_percent": {"450 nm": 80, "550 nm": 80, "633 nm": 81, "650 nm": 81}, "permittivity_at_633_nm": {"ε1": -28, "ε2": 21}, "interband_ε2": {"0.5 eV": 82, "0.75 eV": 68, "1 eV": 60, "1.25 eV": 40, "1.5 eV": 38, "2 eV": 19, "3 eV": 7.4, "5 eV": 3.0}, "plasmonic_quality_−ε1/ε2_at_633_nm": 1.3, "colour_CIELAB": {"L*": 92, "a*": 0, "b*": 0, "C*": 1}, "sunlight_absorbed_by_an_opaque_piece_percent": 19, "daylight_through_a_10_nm_film_percent": 18, "width_of_hyperbolic_range_eV": 0.0, "absorption_of_a_small_sphere_in_water_um2_per_um3": {"400 to 700 nm": 8.5, "700 to 1350 nm": 2.1}, "mean_interband_ε2_from_800_to_2500_nm": 56}, "ground_state": {"method": "r²SCAN", "program": "dft", "energy_above_hull_meV_per_atom": 90, "magnetic_order": "none"}, "notes_on_the_results": {"notes": ["The free electrons' plasma energy is 7.41 eV (7.7 along a, 7.6 along b and 6.9 along c). The plasmon is given for light polarised along a, where the crystal conducts best. With the transitions between bands, the lowest plasmon lies at 11.67 eV, where that polarisation's ε₁ rises through zero and ε₂, with the free electrons' part, is 1.0.", "For light polarised along a, the ε₂ of the transitions between bands is already over 1 at 0.3 eV, the lowest energy that is looked at, so no onset is given. A clear window, in which it stays under 1 just above the plasmon, is looked for only where the plasmon lies under 5 eV.", "At 633 nm, by axis, ε is −29 + 21i along a, −35 + 16i along b and −20 + 26i along c. Depending on the polarisation, it reflects 82% along a, 87% along b and 74% along c, a contrast of 13 points.", "The absorption of a small sphere of it in water has no strong, clear peak between 0.5 and 5 eV, but rises to 181 μm² per μm³ by 5 eV. The sphere's plasmon needs ε₁ near −3.5 and a small ε₂.", "The remaining notes are on the crystal's structure and ground state.", "The crystal's relaxation began in space group C2/m with 8 atoms in the primitive cell, and ended within 0.03 Å of the higher symmetry of space group Immm."]}, "run_times": {"this_property": ["r²SCAN single point with independent-particle optics (8 atoms, 480 k-points, 106 bands, k·p interpolation between the k-points): 2.1 min on 4 vCPUs (AMD EPYC)."]}}